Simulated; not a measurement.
{"step": "Si2H6* → 2 SiH3*", "covered_by": "F*, 21 in the cell, or 15.4 a nm²", "face": "C54-TiSi₂(111)", "about": "Part of a network of reactions for the thermal atomic layer deposition of TiSi2 on itself. The slab was cut from the crystal at rev-vdW-DF2's lattice (a = 4.805, b = 8.267, c = 8.541 Å), and is 6.9 Å thick, with its lowest 42% of atoms held and Si outermost. In rev-vdW-DF2 it had the lowest surface energy of 26 endings of 9 low-index faces that aren't polar, each in its smallest cell, at chemical potentials midway between those of the film's equilibria with its two neighbouring solids. In rev-vdW-DF2's tests of this slab with Cl, CO and an adatom, a finer k-mesh than the energies' moved an energy of adsorption by up to 0.01 eV (1.1%), a wider cell (where the site was the same) by 0.006 eV (0.5%), and more held layers by 0.04 eV (3.5%), where the percentages are of those energies' mean size. The film is taken to be this form of the crystal, though it may grow in another, or be amorphous.", "method": "Plane-wave PAW DFT in our DFT code. rev-vdW-DF2 made the structures and vibrations, from starts that learned potentials proposed, and r²SCAN+rVV10, optB88-vdW and RPBE are single points on those structures. optB88-vdW is close kin to rev-vdW-DF2, so their agreement shows little. RPBE has no dispersion, so it binds large fragments too weakly, to the slab and to each other. A star marks what is adsorbed. Energies are electronic, with no zero-point energy unless they say so. PET-MAD ran with D3 dispersion. The slab is Ti24Si48, with its lowest 30 atoms held, in a cell of 1.36 nm² by 25 Å, with a dipole correction. Its k-mesh is 2×2 shifted for structures and 3×3 for energies, which are extrapolated from a Gaussian smearing of 0.2 eV. Each energy had a search for lower electronic states. rev-vdW-DF2's also tested for a magnet, and the other methods have spin only where it found one. In a bond or a structure the slab's atoms are marked (s) and the layer's (l), and z is from the slab's highest atom under the layer alone. Atoms count as bonded within 1.22 times the sum of their covalent radii plus 0.1 Å, and hollows of different stacking aren't told apart. Wavenumbers are with the slab held still, so by the reduced mass the stretch of a bond to one of its atoms is too low, by up to about half where that atom is much the lighter. The layer is held still too, so the stretch of a heavy atom's bond to one of its light atoms can be several times too low. The layer's copies are spectators, and whatever the equation names is added to them. Every structure has that same count, which stay whole on the slab but are arranged anew, and its energy is taken against the layer alone, as its own search arranged it, which needn't be the lowest way. What is added can squeeze the spectators into the rest of a small cell, which can cost more than on a wide face at this coverage. Only a metal atom that is added, bare or in a complex, may bond to spectators, and not if one of its ligands is their like. Any other bond to one counts as another species, and so as another step. Whether such a layer would form, or last at a process's temperature, isn't tested here. Each reactant and product is at its lowest found, in a cell of its own with the whole layer. But Si2H6* was sought by landing the free molecule, so a lower form may lie behind a barrier. A path may pass through such a form, and the values still count from the given one.", "the_layer_alone_in_rev-vdW-DF2": {"copies_by_their_bonds": {"F to 1 Si and 1 Ti": 11, "F to 1 Si": 9, "F to 2 Ti": 1}, "it_rebuilds_the_face": "It moves atoms of the slab by up to about 1.7 Å."}, "search": "The learned potential PET-MAD began 36 scans and 80 guesses with the bonds half made, tried tops in 64 further arrangements of the spectators, and refined the lowest. DFT tried 1 of its lowest paths, and a lower one may exist. Moves between sites, of the spectators too, are taken to be faster than the step.", "known_errors": ["Against 15 barriers of small molecules on Ru, Rh, Ir and NiAl, derived from measurements (three are those of functionals that match molecular beams, one of them RPBE), the mean absolute error was 0.41 eV (46% of the mean size) in rev-vdW-DF2, 0.50 (55%) in r²SCAN+rVV10, 0.35 (39%) in optB88-vdW and 0.16 (18%) in RPBE. On average rev-vdW-DF2 put the 7 from the gas 0.56 eV (77%) too low, the 5 splittings on the surface 0.29 eV (31%) too low and the 3 recombinations 0.28 eV (22%) too high. In rev-vdW-DF2, 29 differences between them of over 0.2 eV (0.87 on average) were 58% off, and 86% had the right sign. So rev-vdW-DF2 missed our pass mark (0.2 eV and 25%, with differences under 50% off and 85% right in sign). RPBE met it. Trends between faces are barely tested. No measured case had a halogen, a precursor or a large ligand, or was on Mo or a silicide.", "That check is of clean faces. Among spectators only two values were checked, water's binding among O on Ru and CO's barrier to burning among O on Rh (with 0.44 of a layer, against the measured 0.5), and the mean absolute error was 0.18 eV (20% of the mean size) in rev-vdW-DF2, 0.33 (37%) in r²SCAN+rVV10, 0.18 (21%) in optB88-vdW and 0.27 (30%) in RPBE. These are too few for a pass.", "A lower arrangement may exist. A fragment that is no step's reactant has seldom had such a start.", "Of 161 random states and tops on covered faces, a search twice as long from another seed found one lower by over 0.1 eV for 29 (18%), by 1.12 eV at most, and only a higher one for 25. It found one for 1 of the 2 that had none.", "In 14 random cases with no spin in the narrower cells, VASP's r²SCAN+rVV10 gave the saddles' heights over their two ends within 0.008 eV of this program's on average (1.0% of their mean size), and 0.04 eV at worst."], "outcome": "On the lowest proposed path DFT couldn't converge this step's saddle, so the barrier is only an estimate, which may be too high or too low. The top is no stationary point: DFT relaxed it with its reacting coordinates held where PET-MAD's path was highest, and with springs on any other bond within the adsorbate that was about to part. Its distances from the slab were held too, as a first relaxation slid away from that point or was otherwise unsound. ", "reaction_energy_eV": {"covered": {"r²SCAN+rVV10": 1.56, "optB88-vdW": 1.3, "RPBE": 2.12, "signs": "agree"}, "clean": {"rev-vdW-DF2": -0.34, "r²SCAN+rVV10": -0.37, "optB88-vdW": -0.3, "RPBE": -0.29}}, "in_rev-vdW-DF2": {"apart": {"Si2H6*": "it lies clear of the slab", "SiH3*": "Si to 1 Si"}, "at_the_top": {"bonds_to_the_slab_Å": "none, and the nearest contact is 2.88 Å", "own_bonds_Å": {"Si1–H2": 1.49, "Si1–H3": 1.48, "Si1–H4": 1.49, "Si5–H6": 1.49, "Si5–H7": 1.49, "Si5–H8": 1.49}, "bader_charge_e": 0.33, "bader_charges_e": {"Si1": 2.06, "H2": -0.63, "H3": -0.62, "H4": -0.64, "Si5": 2.03, "H6": -0.63, "H7": -0.62, "H8": -0.62}, "work_function_eV": {"the_layer_alone": 6.3, "with_it": 5.41}, "moment_of_the_cell_μB": 0.2, "wavenumbers_cm-1": "118i 46 55 72 87 108 163 235 275 285 324 376 577 639 894 907 914 918 2139 2164 2198 2201 2215 2232", "to_the_nearest_spectators_Å": ["H8–F(l) 2.96", "H7–F(l) 3.03", "Si1–F(l) 3.08"]}}, "notes": ["On the clean face's lowest proposed path DFT found no saddle, as it only falls towards the products, so there is no top to compare.", "Si2H6* is bound differently on the clean face (Si to 1 Si and 1 Ti; H to 1 Si and 1 Ti), so the two faces' values are of unlike states.", "The top's structure and vibrations were found without spin. Its single point has spin, which lowers it by 0.04 eV in rev-vdW-DF2.", "In RPBE the reactant lies above the free molecule at this structure, so barriers and rates from that state mean little there."], "doubts": ["Some of these results are doubtful; see the notes after them."], "notes_on_the_results": {"doubts": ["Si2H6*, with the layer, moves an atom of the slab by about 1.93 Å, so it doesn't simply lie on the face as that was cut.", "On PET-MAD 14 of 112 starts of Si2H6* broke up, so it may split where it reaches the slab, as most of those starts put it in a ready hole in the layer. Its state is only the lowest that stayed whole.", "In rev-vdW-DF2 2 of 5 starts of Si2H6* on the clean face didn't stay as they were. The lowest of those became SiH3SiH2* + H*, 0.02 eV below the given state, which may be short-lived.", "SiH3*, with the layer, moves an atom of the slab by about 2.2 Å, so it doesn't simply lie on the face as that was cut.", "The top, with the layer, moves an atom of the slab by about 1.65 Å, so it doesn't simply lie on the face as that was cut."]}, "run_times": ["a search for a fragment's layers with the learned potential PET-MAD (102 atoms): 4,499 s on 16 vCPUs (AMD EPYC).", "anneals by molecular dynamics, and relaxations with a learned potential, and not DFT (93 atoms): 82 s on one shared H100.", "relaxations with a learned potential, and not DFT (93 atoms): 4 s on one shared H100.", "rev-vdW-DF2 relaxation of a slab in our DFT code, 5 runs (93 atoms): 62 to 75 s each on 16 vCPUs (AMD EPYC, Intel Xeon).", "rev-vdW-DF2 single point on a slab in our DFT code, with a search for lower electronic states, 4 runs (93 to 101 atoms): 66 to 1,301 s each on 16 vCPUs (AMD EPYC, Intel Xeon).", "a search for a fragment's poses with the learned potential PET-MAD (80 atoms): 400 s on 16 vCPUs (AMD EPYC).", "a search for a step's saddles with the learned potential PET-MAD, 2 runs (80 to 101 atoms): 1,278 to 3,114 s each on 16 vCPUs (AMD EPYC).", "a search for a fragment's poses among spectators with the learned potential PET-MAD (101 atoms): 1,626 s on 16 vCPUs (Intel Xeon).", "rev-vdW-DF2 search for a saddle and its ends in our DFT code, with the learned potential PET-MAD choosing the steps (101 atoms): 1,039 s on 16 vCPUs (AMD EPYC).", "r²SCAN+rVV10 single point on a slab in our DFT code, with a search for lower electronic states (93 atoms): 376 s on 16 vCPUs (Intel Xeon).", "optB88-vdW single point on a slab in our DFT code, with a search for lower electronic states (93 atoms): 48 s on 16 vCPUs (AMD EPYC).", "RPBE single point on a slab in our DFT code, with a search for lower electronic states (93 atoms): 82 s on 16 vCPUs (Intel Xeon).", "rev-vdW-DF2 relaxation of a held top in our DFT code, with the learned potential PET-MAD choosing the steps (101 atoms): 85 s on 16 vCPUs (Intel Xeon).", "r²SCAN+rVV10 single point on a slab in our DFT code, with a search for lower electronic states (101 atoms): 229 s on 32 vCPUs (AMD EPYC).", "optB88-vdW single point on a slab in our DFT code, with a search for lower electronic states (101 atoms): 194 s on 32 vCPUs (AMD EPYC).", "RPBE single point on a slab in our DFT code, with a search for lower electronic states (101 atoms): 344 s on 32 vCPUs (Intel Xeon).", "rev-vdW-DF2 force constants of an adsorbate by finite differences in our DFT code, 2 runs (101 atoms): 260 to 477 s each on 16 vCPUs (AMD EPYC, Intel Xeon)."]}